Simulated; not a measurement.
{"formula": "Ge3Si2O(PO4)6", "space_group": "P-31c", "property": "band gap under pressure", "method": {"name": "r²SCAN, from cells of slightly less and more volume with the shape and atoms relaxed, at 0 K", "program": "dft", "known_error": "In our tests of r²SCAN on nine mostly stiff crystals without moments, the gap's dE/d ln V was on average 1.0 eV from the measured one and its dE/dP 7 meV per GPa, though a soft crystal's error per GPa can be many times that."}, "notes": ["The remaining notes are on the crystal's structure and ground state.", "The gap in r²SCAN is typically 20 to 30% too narrow, by our tests."], "values": {"gap_slope_with_pressure_meV_per_GPa": 97.8, "gap_slope_with_log_volume_eV": -7.69, "least_direct_gap_slope_with_log_volume_eV": -7.69, "hydrostatic_bulk_modulus_GPa": 78.7}, "structure": {"cell": {"a": 7.98, "c": 16.496}, "sites": [["Ge", "2c", "1/3", "2/3", 0.25], ["Ge", "4f", "1/3", "2/3", 0.5241], ["Si", "4e", 0, 0, 0.1531], ["P", "12i", 0.0475, 0.3855, 0.3922], ["O", "2a", 0, 0, 0.25], ["O", "12i", 0.0463, 0.207, 0.8828], ["O", "12i", 0.1155, 0.5405, 0.9105], ["O", "12i", 0.1373, 0.4717, 0.311], ["O", "12i", 0.1988, 0.4445, 0.4592]], "relaxed_in": "r²SCAN", "starting_structure": "a measured one from the Crystallography Open Database"}, "ground_state": {"method": "r²SCAN", "program": "dft", "energy_above_hull_meV_per_atom": 0, "band_gap_eV": 5.36, "magnetic_order": "none"}, "notes_on_the_results": {"notes": ["With 2% less and more volume (steps of 0.02 in ln V), and the shape and atoms relaxed, the pressure changes by +1.62 and −1.52 GPa, which is a bulk modulus of 78.7 GPa. Each 1% of volume changes a by 0.42% and c by 0.16%.", "The r²SCAN gap changes by +146 meV when squeezed and by −161 meV when stretched, so dE/d ln V is −7.69 eV and dE/dP is 97.8 meV per GPa.", "The gap stays direct, so the least direct gap has nearly the same slope."]}, "run_times": {"this_property": ["r²SCAN relaxation in a fixed cell, 5 runs (72 atoms, 75 k-points): from 24 s (2 steps) to 72 s (6 steps) on 16 vCPUs (AMD EPYC), summing to 3.6 min.", "r²SCAN single point with band energies, 3 runs (72 atoms, 12 k-points, bands at 8 k-points): 14 to 18 s each on 16 vCPUs (AMD EPYC), summing to 49 s.", "Together these used 71 vCPU-minutes."]}}